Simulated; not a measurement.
{"formula": "Sr3LaV3O12", "space_group": "Cm", "property": "effective masses", "method": {"name": "r²SCAN without spin–orbit coupling or phonons, as the bare bands' conductivity masses, averaged over each edge's carriers at 300 K", "program": "The DFT code and BoltzTraP2 26.3.1"}, "notes": ["A carrier's mass is the harmonic mean over directions.", "The distance to the next band is the least at one k-point, among the states within 0.1 eV of the edge.", "Values are capped at 50 mₑ. A heavier mass is only rough, and the interpolation's noise can make it far too light.", "The calculated cell is nearly 3 copies of a smaller one. That folds the bands, so the next band can be the same one, brought from another wavevector.", "The remaining notes are on the crystal's structure and ground state.", "In our tests on thirteen oxides of pentavalent V, the gap in r²SCAN was from 13% narrower than the measured one to 30% wider, and more often wider."], "caution": "Some of these results are doubtful; see the notes after them.", "values": {"electron_mass_mₑ": 5.2, "electron_masses_by_direction_mₑ": {"along b": 2.4, "normal to the bc plane": 7.2, "along c": 33}, "electron_density_of_states_mass_mₑ": 5.1, "effective_density_of_conduction_states_at_300_K_per_cm3": 2.9e+20, "distance_to_the_next_conduction_band_eV": 0.03, "hole_mass_mₑ": 7.4, "hole_masses_by_direction_mₑ": {"along b": 2.8, "at 21° from [101]": 27, "at 22° from [10−1]": "over 50"}, "hole_density_of_states_mass_mₑ": 7.6, "effective_density_of_valence_states_at_300_K_per_cm3": 5.3e+20, "distance_to_the_next_valence_band_eV": 0.01}, "structure": {"cell": {"a": 21.058, "b": 5.577, "c": 9.244, "beta": 94.55}, "sites": [["Sr", "2a", 0, 0, 0], ["Sr", "2a", 0.0628, 0, 0.6597], ["Sr", "2a", 0.1967, 0, 0.0028], ["Sr", "2a", 0.3993, 0, -0.0028], ["Sr", "2a", 0.5385, 0, 0.3138], ["Sr", "2a", 0.8704, 0, 0.6516], ["La", "2a", 0.3209, 0, 0.3337], ["La", "2a", 0.6766, 0, 0.6408], ["V", "2a", 0.1372, 0, 0.3464], ["V", "2a", 0.2644, 0, 0.6629], ["V", "2a", 0.467, 0, 0.6663], ["V", "2a", 0.5957, 0, 0.9784], ["V", "2a", 0.8033, 0, 0.0053], ["V", "2a", 0.9274, 0, 0.3204], ["O", "2a", 0.0803, 0, 0.2069], ["O", "2a", 0.1892, 0, 0.7183], ["O", "2a", 0.2101, 0, 0.2803], ["O", "2a", 0.3194, 0, 0.8032], ["O", "2a", 0.4041, 0, 0.5336], ["O", "2a", 0.5203, 0, 0.0398], ["O", "2a", 0.5402, 0, 0.5999], ["O", "2a", 0.6475, 0, 0.1236], ["O", "2a", 0.7448, 0, 0.8631], ["O", "2a", 0.8522, 0, 0.3746], ["O", "2a", 0.8766, 0, 0.9388], ["O", "2a", 0.9771, 0, 0.4734], ["O", "4b", 0.1057, 0.2488, 0.8747], ["O", "4b", 0.125, 0.2415, 0.4562], ["O", "4b", 0.2712, 0.2495, 0.5573], ["O", "4b", 0.2993, 0.2415, 0.104], ["O", "4b", 0.4391, 0.2498, 0.2179], ["O", "4b", 0.4617, 0.2473, 0.7731]], "relaxed_in": "r²SCAN", "starting_structure": "a calculated one from the Materials Project"}, "ground_state": {"method": "r²SCAN", "program": "dft", "energy_above_hull_meV_per_atom": 33, "magnetic_order": "none"}, "notes_on_the_results": {"notes": ["Holes: 2.82 mₑ along b, 27.1 at 21° from [101] and 74 at 22° from [10−1], with a harmonic mean of 7.42. Their density-of-states mass, with all bands and valleys, is 7.61 mₑ. At the edge's own wavevector, the next band lies 0.08 eV lower. Among the states within 0.1 eV of the edge, that vertical distance falls to about 0.01 eV."], "on_the_method": {"known_error": "We have no test on bands as narrow as its electrons' and holes', whose masses depend strongly on the functional, and whose real carriers often hop as small polarons."}}, "run_times": {"this_property": ["r²SCAN single point with band energies, 4 runs (38 atoms, 25 k-points): from 26 s (bands at 39 k-points) to 4.0 min (bands at 320 k-points) on 16 vCPUs (AMD EPYC), summing to 11 min.", "BoltzTraP2, band interpolation and Boltzmann transport (38 atoms, 18 bands, 218 irreducible k-points): 5 s on 4 vCPUs (AMD EPYC).", "Together these used 2.9 vCPU-hours."]}}